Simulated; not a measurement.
{"formula": "Na2BeB2O5", "space_group": "C2/c", "property": "point defect", "of": {"defect": "interstitial H"}, "method": {"name": "HSE06 supercell at one k-point, with the atoms held where r²SCAN left them after a search in PBEsol, and corrected for its size", "program": "VASP 6.6.1, with our DFT code for the band gap and the permittivities, and pydefect 0.10.1 for the correction", "known_error": "Hydrogen's levels were 0.09 eV from measured ones on average in eight semiconductors, though in wide gaps it came out deep where a shallow state is also seen."}, "notes": ["Charges from +1 to −1 were calculated, in a supercell of 80 atoms whose images lie 9.7 Å apart. There, at one mean-value k-point, away from Γ, VASP relaxed ten defect structures with PBEsol, and then, with r²SCAN, the best at each charge that the defect held. A relaxation stops, often at its first step in the second functional, once it is predicted to gain under 4 meV more in the first or 8 meV in the second, and that gain is counted. One that runs out of steps may have up to 50 meV left. The size correction (after Kumagai and Oba) uses a static permittivity of 4.6 to 6.1 by axis.", "Only its likeliest places were calculated, so a lower one may have been missed. Only the nearest neighbours are listed, so longer bonds may be left out.", "The remaining notes are on the crystal's structure and ground state.", "The gap in r²SCAN is typically 20 to 30% too narrow, by our tests."], "caution": "Some of these results are doubtful; see the notes after them.", "structure": {"cell": {"a": 5.782, "b": 8.143, "c": 8.868, "beta": 100.28}, "sites": [["Na", "8f", 0.0148, 0.1948, 0.0749], ["Be", "4e", 0, 0.7904, 0.25], ["B", "8f", 0.1652, 0.4928, 0.6768], ["O", "4e", 0, 0.4267, 0.25], ["O", "8f", 0.1559, 0.3277, 0.6588], ["O", "8f", 0.1697, 0.0888, 0.8722]], "relaxed_in": "r²SCAN", "starting_structure": "a measured one from the Crystallography Open Database"}, "values": {"host_band_gap_eV": 6.76, "stable_charges": [1, -1], "transition_levels": [{"charges": "+1/-1", "above_valence_band_eV": 4.11, "below_conduction_band_eV": 2.65}]}, "ground_state": {"method": "r²SCAN", "program": "our DFT code", "energy_above_hull_meV_per_atom": 0, "magnetic_order": "none"}, "notes_on_the_results": {"notes": ["VASP then ran HSE06 on three of the defect's structures and on the perfect cell, with the atoms held. Those are the states that were stable in r²SCAN or might become so, and the hybrid hasn't tested any other charge. The valence-band top is the perfect cell's highest level, moved by r²SCAN's step from its k-point to the true top, and the gap of 6.8 eV is HSE06's by our DFT code.", "As the Fermi level rises through the gap, the defect's charge goes from +1 to −1. (+1/−1) lies 4.11 eV above the valence-band top and 2.65 eV below the conduction-band bottom. It takes more than one electron at once (negative U), and there the charge 0 lies 1.21 eV higher.", "Counting from the valence-band top, the study from r²SCAN's energies, in the same gap, has (+1/−1) at 4.03 eV.", "At a charge of +1, it has 1 O at 1.03 Å. At a charge of −1, it has 2 B at 1.41 to 1.45 Å.", "HSE06 often makes so wide a gap too narrow, by a few tenths of an eV or, in the widest, by over 2 eV, so levels may lie further from one edge or both than is given, and one just inside the true gap may be missed."]}, "run_times": {"this_property": ["Our DFT code, r²SCAN single point (20 atoms, 42 k-points): 16 s on 4 vCPUs (Intel Xeon).", "Our DFT code, HSE06 single point with band energies (20 atoms, 30 k-points, bands at 2 k-points): 78 s on 16 vCPUs (Intel Xeon).", "Our DFT code, r²SCAN single point with band energies (20 atoms, 108 k-points, bands at 4 k-points): 22 s on 4 vCPUs (Intel Xeon).", "Our DFT code, r²SCAN DFPT Γ-point phonons, permittivity and Born charges with their ground state (20 atoms, 42 k-points, further k-points of its own for the field's response): 41 s on 16 vCPUs (Intel Xeon).", "pydefect, finite-size charge corrections, 12 runs: 1 to 3 s each on 4 vCPUs (AMD EPYC), summing to 24 s.", "Its runs, timed or not, include those on the perfect crystal, and the semilocal search for the defect's structures."]}}